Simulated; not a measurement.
{"material": "amorphous Ge₂₃Sb₁₁Ag₁₀Te₅₆", "nominal_atomic_percent": {"Ag": 10.0, "Ge": 23.0, "Sb": 11.0, "Te": 56.0}, "how_its_cells_were_made": "The learned potential PET-MAD-S 1.6 cooled 6 melts of about 100 atoms (starting temperature 1000 to 1200 K) at 7.9 to 9.2 K/ps, under 1 GPa and with its pressure corrected to DFT's, to 45% of their starting temperature, and then to 300 K in a few ps. VASP, in r²SCAN+rVV10 without spin, then relaxed each glass's atoms and volume at 0 K. The melts were cooled under a load, which was chosen to bring six trial glasses near their measured densities. So fast a quench leaves more disorder than a real glass has, and the composition may really crystallise or unmix.", "cell": "Number 6 of 6. One cell's values scatter about the glass's.", "atoms_in_the_cell": {"Ag": 10, "Ge": 23, "Sb": 12, "Te": 57}, "structure": {"method": "A learned potential's quench, last relaxed in r²SCAN+rVV10 by our DFT code.", "cubic_cell_side_angstrom": 14.832, "positions_angstrom": {"Ag": [[0.48, 13.33, 8.51], [3.97, 0.42, 8.12], [3.82, 12.41, 9.95], [9.2, 2.73, 11.76], [11.51, 12.51, 11.49], [14.04, 14.68, 0.67], [13.75, 2.35, 9.94], [14.28, 13.63, 11.12], [3.97, 3.11, 0.46], [10.69, 13.98, 4.91]], "Ge": [[7.81, 10.93, 8.55], [9.53, 9.1, 9.29], [7.92, 3.06, 0.88], [10.09, 4.48, 6.73], [8.12, 14.12, 1.73], [14.41, 0.16, 4.41], [7.23, 5.25, 4.62], [8.2, 6.65, 1.4], [13.98, 9.15, 0.35], [7.15, 3.5, 8.18], [12.09, 0.54, 9.07], [0.77, 10.75, 8.83], [12.49, 12.23, 5.85], [12.97, 5.08, 12.95], [2.16, 11.6, 14.47], [0.64, 5.86, 0.97], [10.82, 6.92, 4.36], [13.34, 1.82, 5.89], [8.01, 14.28, 9.51], [2.78, 9.61, 1.18], [14.2, 8.05, 6.52], [0.24, 7.82, 3.88], [3.96, 11.69, 7.48]], "Sb": [[7.93, 6.45, 13.45], [10.24, 8.87, 13.84], [0.32, 7.02, 10.54], [0.21, 3.63, 14.16], [3.58, 8.13, 8.17], [1.5, 3.74, 5.5], [4.71, 4.67, 8.32], [7.02, 9.79, 2.78], [6.26, 12.98, 4.88], [11.5, 1.51, 14.4], [4.27, 14.66, 12.27], [5.68, 8.24, 13.91]], "Te": [[0.29, 11.25, 12.5], [2.21, 14.73, 10.24], [2.41, 9.97, 10.84], [4.8, 6.48, 6.17], [2.49, 1.02, 14.19], [12.32, 9.61, 5.21], [6.24, 4.26, 12.58], [12.76, 5.66, 6.97], [4.71, 11.47, 2.97], [6.61, 12.3, 10.58], [13.53, 9.03, 9.13], [8.5, 13.7, 14.05], [7.47, 10.3, 14.79], [2.2, 5.98, 3.07], [0.33, 12.9, 5.79], [13.07, 5.0, 10.31], [12.81, 12.74, 13.9], [6.16, 10.35, 6.51], [9.0, 12.29, 3.33], [1.81, 13.78, 1.13], [9.51, 1.38, 2.28], [12.54, 12.77, 8.93], [8.89, 13.08, 7.39], [7.85, 2.79, 5.79], [7.66, 7.29, 10.07], [5.73, 2.74, 2.48], [5.56, 14.73, 2.37], [10.11, 0.23, 10.9], [2.1, 4.36, 11.75], [10.62, 4.16, 13.71], [1.66, 1.6, 3.6], [13.78, 1.26, 12.52], [8.77, 6.93, 6.17], [1.54, 6.17, 8.12], [9.32, 4.35, 9.37], [9.63, 10.52, 11.65], [12.73, 13.57, 3.01], [13.35, 2.47, 1.48], [1.64, 7.78, 14.23], [3.63, 13.72, 5.84], [12.81, 7.72, 12.88], [2.11, 9.85, 6.5], [0.63, 10.23, 2.64], [5.65, 8.89, 11.13], [0.43, 1.96, 7.63], [4.52, 12.21, 13.57], [7.28, 1.41, 13.53], [5.78, 7.15, 2.4], [13.16, 4.15, 4.6], [6.25, 1.37, 9.47], [10.95, 1.26, 6.71], [11.62, 10.79, 0.71], [3.79, 5.41, 13.69], [9.85, 8.51, 2.38], [13.25, 7.01, 1.94], [9.43, 4.85, 2.89], [4.04, 2.72, 6.43]]}}, "density": {"method": "The volume that VASP's r²SCAN+rVV10 gave after the learned potential's quench.", "known_error": "It was about 4% under the measured density in 32 chalcogenide glasses and films.", "g_per_cm3": 5.84}, "thermal_conductivity": {"method": "Calculated by the harmonic theory of Allen and Feldman, in r²SCAN+rVV10 without spin, by our plane-wave PAW DFT code. That relaxed the cell's atoms again at its volume, to 0.003 eV/Å, and found its force constants by perturbation theory, at 420 eV and Γ. They were interpolated to 4×4×4 wavevectors, with the long-ranged forces of the Born charges. A mode's diffusivity sums its couplings to the others by the heat flux, and we gave that sum's delta function a Gaussian's standard deviation of 0.29 meV, which is four spacings of the lower half of the modes. The modes have Bose–Einstein statistics, and the structure is frozen at every temperature. Anharmonicity, the long free paths of sound waves, any electrons' heat and a film's interfaces are left out.", "known_error": "It usually reads low, and it failed its check on changes. For about 35 chalcogenide glasses and films at room temperature, it gave a median of about 0.75 of the measured value, and 0.6 to 1.15 for eight in ten. Most bulk selenides read about 0.7, as did Ge₂Sb₂Te₅, the best-measured film, while one laboratory's films and two Te-rich glasses mostly read high. It followed the changes among bulk Ge–Ga–Se glasses, but among like tellurides it did worse than assuming none. Other temperatures are unchecked, and many such glasses soften or crystallise below 600 K.", "at_300_k_w_per_m_k": 0.143, "along_x_y_and_z_at_300_k_w_per_m_k": [0.141, 0.151, 0.138], "by_temperature_w_per_m_k": {"100 K": 0.134, "150 K": 0.139, "200 K": 0.142, "250 K": 0.143, "300 K": 0.143, "400 K": 0.144, "500 K": 0.144, "600 K": 0.144}}, "dielectric_response": {"method": "Perturbation theory in r²SCAN+rVV10 by our DFT code, on one shifted k-point, with the ions' part from the harmonic modes at Γ. One soft mode can dominate that part in a cell.", "known_error": "These weren't checked against measurements, and defect levels in a quenched cell's gap can inflate them. In 99 chalcogenide cells the electronic constant was a median 6% above that of a method in VASP, and the static one 9%. In this cell, the program warned that the k-points may be too few for this response.", "electronic_dielectric_constant": 18.2, "static_dielectric_constant": 34.0, "mean_born_charges_e": {"Ag": 1.09, "Ge": 2.08, "Sb": 3.31, "Te": -1.73}}, "run_times": ["r²SCAN+rVV10 relaxation, perturbation theory with a field and Allen–Feldman sums in our DFT code (102 atoms): 4,505 s on 16 vCPUs (AMD EPYC)."]}